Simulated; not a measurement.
{"formula": "LaSnGe2", "space_group": "P4/mmm", "property": "plasma frequency and Fermi velocity", "method": {"name": "r²SCAN", "program": "The DFT code and BoltzTraP2 26.3.1", "known_error": "In our tests on 28 metals, its plasma frequencies missed the measured ones by 13% in the median and were mostly too high, most of all in the magnets Fe and FeSn, at 1.7 and 2.6 times the measured."}, "notes": ["BoltzTraP2 interpolated the bands from 9492 irreducible k-points. The sums over the Fermi surface are at 300 K, without spin–orbit coupling. The plasma frequency is Drude's, unscreened. All electrons are taken to have one mean free path λ, which isn't calculated. Correlations that make electrons heavier are left out.", "The remaining notes are on the crystal's structure and ground state.", "r²SCAN puts grey tin, the reference for Sn, about 0.1 eV per atom too far below white tin, the metal (against the real difference in Mehl et al., arXiv:2010.07168). So a metal's formation energy can be about 0.1 eV too high for each Sn atom, as our fit to measured intermetallics also finds, with a wide scatter. That changes its energy above the hull only where elemental Sn is a competing phase."], "values": {"plasma_frequency_eV": 6.97, "rms_fermi_velocity_1e5_m_per_s": 8.98, "resistivity_times_mean_free_path_1e-16_ohm_m2": 9.85, "lowest_plasma_frequency_eV": 6.44, "highest_plasma_frequency_eV": 7.22, "resistivity_times_mean_free_path_along_best_axis_1e-16_ohm_m2": 9.25, "resistivity_times_mean_free_path_along_worst_axis_1e-16_ohm_m2": 11.3}, "structure": {"cell": {"a": 4.688, "c": 4.328}, "sites": [["La", "1a", 0, 0, 0], ["Sn", "1c", 0.5, 0.5, 0], ["Ge", "2e", 0, 0.5, 0.5]], "relaxed_in": "r²SCAN", "starting_structure": "a calculated one from the Alexandria database"}, "ground_state": {"method": "r²SCAN", "program": "dft", "energy_above_hull_meV_per_atom": 138, "magnetic_order": "none"}, "notes_on_the_results": {"notes": ["The plasma frequency is 7.22 eV in the ab plane and 6.44 along c, with a root mean square of 6.97. On their own k-mesh, these sums have 0.55 states per eV and atom at the Fermi level.", "The resistivity times λ is 9.25 × 10⁻¹⁶ Ω m² in the ab plane and 11.3 along c, with a harmonic mean of 9.85."]}, "run_times": {"this_property": ["r²SCAN single point with band energies, 8 runs (4 atoms, 432 k-points): from 5 s (bands at 90 k-points) to 16 s (bands at 320 k-points) on 4 vCPUs (AMD EPYC), summing to 1.7 min.", "r²SCAN single point with band energies, 5 runs (4 atoms, 432 k-points): from 11 s (bands at 1,320 k-points) to 18 s (bands at 3,164 k-points) on 16 vCPUs (AMD EPYC), summing to 81 s.", "BoltzTraP2, band interpolation and Boltzmann transport, 4 runs (4 atoms, 4 bands): from 9 s (210 irreducible k-points) to 24 s (1,320 irreducible k-points) on 4 vCPUs (AMD EPYC), summing to 58 s.", "BoltzTraP2, band interpolation and Boltzmann transport, 2 runs (4 atoms, 4 bands): 99 s (3,495 irreducible k-points) and 9.7 min (9,492 irreducible k-points) on 32 vCPUs (AMD EPYC).", "Together these used 6.6 vCPU-hours."]}}